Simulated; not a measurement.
{"formula": "NiPdAuIn", "space_group": "Pmmm", "property": "orbital make-up of the electronic states", "method": {"name": "r²SCAN, with Löwdin's projections of the states", "program": "our DFT code", "known_error": "In our tests on 61 crystals, our DFT code and VASP agreed within 0.05 eV on a centre and 1 point on a share nine times in ten, but another choice of orbitals often changes a share by 10 to 60% of itself, and typically moves a centre by 0.1 eV, or by 0.3 for an early metal's d and 0.7 for a metal's p."}, "notes": ["Our DFT code projects the states on free atoms' orbitals, made orthogonal by Löwdin's method, and our own script averages over energy, so counts and shares are approximate.", "A shell's centre is the mean energy of the middle 80% of its filled states, over all its element's atoms, and its marks are the means around their 10% and 90% points. Its count includes its share of the bonds, so a formally empty shell has one too.", "Energies are from the Fermi level, and states are counted down to −12 eV, or −17 for In 5s and In 5p. A shell may have gaps between its marks, so its centre is a mean and needn't be a level. Weight in a distant band can pull a mark far out, and the centre too.", "Densities of states are of both spins, and are converged to about 5%, except beside narrow peaks and in dips. Those at the Fermi level are averaged over about 0.1 eV, so beside a steep edge they take in its tail.", "The rest of the states lies in shells that aren't named, such as most elements' outer s, or in no orbital, as between the atoms. Most metals' empty p shells aren't projected on, so their neighbours' counts and shares take in part of that weight.", "These states are calculated without spin–orbit coupling, which would split Au 5d and In 5p."], "structure": {"cell": {"a": 3.779, "b": 4.017, "c": 4.098}, "sites": [["Ni", "1a", 0, 0, 0], ["Pd", "1g", 0, 0.5, 0.5], ["Au", "1f", 0.5, 0.5, 0], ["In", "1d", 0.5, 0, 0.5]], "relaxed_in": "r²SCAN", "starting_structure": "a calculated one from the Alexandria database"}, "values": {"filled_shells": {"Ni 3d": {"electrons_per_atom": 9.0, "centre_eV": -1.09, "lower_mark_eV": -2.7, "upper_mark_eV": -0.5}, "Pd 4d": {"electrons_per_atom": 9.4, "centre_eV": -3.09, "lower_mark_eV": -5.4, "upper_mark_eV": -1.4}, "Au 5d": {"electrons_per_atom": 9.6, "centre_eV": -4.88, "lower_mark_eV": -6.0, "upper_mark_eV": -2.4}, "In 5s": {"electrons_per_atom": 1.3, "centre_eV": -6.19, "lower_mark_eV": -8.8, "upper_mark_eV": -1.0}, "In 5p": {"electrons_per_atom": 2.2, "centre_eV": -4.18, "lower_mark_eV": -7.2, "upper_mark_eV": -1.2}}, "states_at_the_fermi_level_per_eV_per_atom": 0.21, "mean_states_per_eV_per_atom_in_ranges_from_the_fermi_level": {"−1.5 to 0 eV": 1.63, "−0.3 to 0 eV": 0.37, "0 to 0.3 eV": 0.18, "0 to 1.5 eV": 0.34}, "shares_at_the_fermi_level_percent": {"Ni 3d": 38, "In 5p": 20, "Pd 4d": 11, "In 5s": 11, "Au 5d": 5, "the rest": 15}, "states_at_the_fermi_level_per_eV_per_atom_of_its_element": {"Ni 3d": 0.32, "Pd 4d": 0.095, "Au 5d": 0.039, "In 5s": 0.091, "In 5p": 0.17}}, "ground_state": {"method": "r²SCAN", "program": "our DFT code", "energy_above_hull_meV_per_atom": 51, "magnetic_order": "none"}, "notes_on_the_results": {"notes": ["Within 1.5 eV of the Fermi level the density of states, per eV and atom and averaged over about 0.1 eV, is highest (3.15) at −1.10 eV. It stays above half of that from −1.33 to −0.58 eV. Within 1.5 eV of the Fermi level it is lowest (0.18) at +0.20 eV."]}, "run_times": {"this_property": ["Our DFT code, r²SCAN single point with density of states (4 atoms, 9×9×9 k-mesh, 4,352-point k-mesh for the density of states): 45 s on 4 vCPUs (AMD EPYC)."]}}